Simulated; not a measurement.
{"formula": "TeS2O8", "space_group": "C2/m", "property": "spin–orbit splittings at the band edges", "method": {"name": "r²SCAN with spin–orbit coupling", "program": "dft", "known_error": "In our tests on 11 semiconductors with no atom heavier than tellurium, r²SCAN's split-off energies were typically 5% under the measured ones (in Carrier and Wei, arXiv:cond-mat/0403409), while its gaps are usually too narrow, and its spin splittings have had only one test against measurement (Sakano et al., arXiv:1205.3005)."}, "notes": ["The bands, and so the gap, were made self-consistent with spin–orbit coupling, with no atom moved.", "The crystal has an inversion, which with time reversal keeps every level twofold, so no band's spins are split.", "Coordinates of k are in the reciprocal axes of the conventional cell.", "The remaining notes are on the crystal's structure and ground state.", "The gap in r²SCAN+rVV10 is typically 20 to 30% too narrow, by our tests."], "values": {"r²SCAN_gap_without_the_coupling_eV": 2.26, "r²SCAN_gap_with_the_coupling_eV": 2.21, "valence_top_at": "near k = (0.67, 0, −0.21)", "conduction_bottom_at": "zone-boundary point k = (0, 0, 0.5)", "valence_spin_splitting_meV": 0, "valence_spin_splitting_coefficient_α_eV_Å": 0, "conduction_spin_splitting_meV": 0, "conduction_spin_splitting_coefficient_α_eV_Å": 0}, "structure": {"cell": {"a": 9.919, "b": 6.118, "c": 4.952, "beta": 103.39}, "sites": [["Te", "2a", 0, 0, 0], ["S", "4i", 0.2023, 0, 0.6743], ["O", "4i", 0.1683, 0, 0.3615], ["O", "4i", 0.349, 0, 0.7748], ["O", "8j", 0.1292, 0.1923, 0.7712]], "relaxed_in": "r²SCAN+rVV10", "starting_structure": "a calculated one from the Alexandria database"}, "ground_state": {"method": "r²SCAN+rVV10", "program": "dft", "energy_above_hull_meV_per_atom": 100, "magnetic_order": "none"}, "notes_on_the_results": {"notes": ["Without the coupling, neither edge is a threefold level that lies clear of the other bands, so no split-off energy is given."]}, "run_times": {"this_property": ["r²SCAN single point, 2 runs (11 atoms): 8 s (64 k-points) and 15 s (297 k-points) on 4 vCPUs (AMD EPYC).", "r²SCAN single point with band energies (11 atoms, 64 k-points, bands at 146 k-points): 8 s on 16 vCPUs (AMD EPYC).", "r²SCAN single point with band energies (11 atoms, 64 k-points, bands at 39 k-points): 11 s on 4 vCPUs (AMD EPYC).", "r²SCAN+SOC single point with band energies (11 atoms, 64 k-points, with a search for the band edges over many further k-points): 10 s on 16 vCPUs (AMD EPYC).", "Together these used 7.1 vCPU-minutes."]}}